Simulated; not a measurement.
{"formula": "VMn2Co", "space_group": "P4/mmm", "property": "plasma frequency and Fermi velocity", "method": {"name": "r²SCAN", "program": "The DFT code and BoltzTraP2 26.3.1", "known_error": "In our tests on 28 metals, its plasma frequencies missed the measured ones by 13% in the median and were mostly too high, most of all in the magnets Fe and FeSn, at 1.7 and 2.6 times the measured."}, "notes": ["BoltzTraP2 interpolated the bands from 354 irreducible k-points. The sums over the Fermi surface are at 300 K, without spin–orbit coupling. The plasma frequency is Drude's, unscreened. All electrons are taken to have one mean free path λ, which isn't calculated. Correlations that make electrons heavier are left out.", "These are the figures of the magnetic order that is given, and can change much with that order.", "The remaining notes are on the crystal's structure and ground state.", "r²SCAN puts the magnetic metals Cr, Fe and Co too low in energy beside many of their compounds, so one that has been made can seem unstable, most of all where that element is among its competing phases.", "r²SCAN can give a metal moments that are too large, or that the real one lacks, and can choose the wrong order."], "values": {"plasma_frequency_eV": 3.93, "rms_fermi_velocity_1e5_m_per_s": 3.71, "resistivity_times_mean_free_path_1e-16_ohm_m2": 13.0, "lowest_plasma_frequency_eV": 3.79, "highest_plasma_frequency_eV": 4.0, "resistivity_times_mean_free_path_along_best_axis_1e-16_ohm_m2": 12.2, "resistivity_times_mean_free_path_along_worst_axis_1e-16_ohm_m2": 15.1, "spin_polarisation_of_current_percent": -4}, "structure": {"cell": {"a": 2.94, "c": 5.779}, "sites": [["V", "1a", 0, 0, 0], ["Mn", "2h", 0.5, 0.5, 0.2606], ["Co", "1b", 0, 0, 0.5]], "relaxed_in": "r²SCAN", "starting_structure": "a calculated one from the Alexandria database"}, "ground_state": {"method": "r²SCAN", "program": "dft", "energy_above_hull_meV_per_atom": 53, "magnetic_order": "ferrimagnetic"}, "notes_on_the_results": {"notes": ["The plasma frequency is 4.00 eV in the ab plane and 3.79 along c, with a root mean square of 3.93.", "The resistivity times λ is 12.2 × 10⁻¹⁶ Ω m² in the ab plane and 15.1 along c, with a harmonic mean of 13.0.", "The mean plasma frequency is 2.72 eV for the majority spin and 2.84 eV for the minority spin, which add in squares. In these sums the two spins have 0.16 and 0.38 states per eV and atom, with root-mean-square velocities of 4.78 and 3.17 × 10⁵ m/s. With one relaxation time, the current's spin polarisation is 4%, in favour of the minority spin.", "The remaining notes are on the crystal's structure and ground state.", "Another structure of this formula, one built by analogy with a form of CrMn₂Co, in space group Fm-3m, lies 24 meV per atom below the crystal."]}, "run_times": {"this_property": ["r²SCAN single point with band energies (4 atoms, 4,096 k-points, bands at 147 k-points, spin-polarised): 49 s on 4 vCPUs (Intel Xeon).", "r²SCAN single point with band energies, 2 runs (4 atoms, 4,096 k-points, spin-polarised): 18 s (bands at 320 k-points) and 19 s (bands at 354 k-points) on 16 vCPUs (Intel Xeon).", "BoltzTraP2, band interpolation and Boltzmann transport, 2 runs (4 atoms, 10 bands): 8 s (147 irreducible k-points) and 10 s (354 irreducible k-points) on 4 vCPUs (AMD EPYC).", "Together these used 14 vCPU-minutes."]}}